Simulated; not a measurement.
{"molecule": "RuOBr3", "what": "How tribromooxoruthenium ionises, takes up an electron and breaks into ions, in the gas", "formula": "Br3ORu", "about": "Each species is calculated as one molecule in vacuum, in its lowest form found. Molecules are chosen to fill series, and some have never been made.", "series": ["The ions of MOBr3, in the gas", "The ions of Ru(O)X3, in the gas", "The ions of RuOBrₙ, in the gas", "Ions by the loss of O from MOBr3, in the gas", "Ions by the loss of O from Ru(O)X3, in the gas", "Ions by the loss of O from RuOBrₙ, in the gas", "Ions by the loss of Br from MOBr3, in the gas", "Ions by the loss of X from Ru(O)X3, in the gas", "Ions by the loss of Br from RuOBrₙ, in the gas"], "method": {"program": "PySCF 2.15.1, with density fitting. Our own code converges most of its orbitals, by direct minimisation, moves the atoms, and does some of its sums in a faster order.", "structures": "Relaxed in ωB97X-D3(BJ) and def2-TZVP (def2-SVP on C and H past 12 atoms), with core potentials beyond Kr, and with diffuse s and p functions for an anion. Differences of its forces gave the harmonic vibrations. Hirshfeld's charges and spins rest on spherical, spin-restricted Hartree–Fock atoms in their ground configurations, with fractional fillings.", "search": "A neutral's shapes, conformers and spins were searched with the learned potential OrbMol-v2, and then with DFT. Each ion was relaxed in its likely spins, first in def2-SVP, from the neutral's structure, from forms that the potential proposed and, with up to 8 atoms, from stretched and bent ones. It's the lowest form that any start reached, even if its bonds changed. Other isomers weren't searched for, and may lie lower.", "energies": "Differences of single points on those structures, with all electrons and scalar relativity (X2C), in x2c-TZVPPall with diffuse s, p and d functions (on H, x2c-TZVPall with a diffuse s). Each electronic state is the lowest found in ωB97X-D3(BJ), and the other methods start from it. Open shells are unrestricted, and so is a singlet where that was found to lower it. The main method is ωB97M-V, whose VV10 term is added after convergence, and B2GP-PLYP is a double hybrid. Each species has the spin that is lowest in ωB97M-V, unless all three other functionals put another lower. PBE0, and r²SCAN more so, tend to spread a hole or an extra electron too widely, which makes such ions too stable. An anion counts only if it holds its electron, in ωB97M-V and at its own structure, since the energy of one that doesn't depends on the basis.", "CCSD(T)": "On BHandHLYP's determinant of the same state, in x2c-QZVPPall with diffuse s to f functions (on H, x2c-TZVPPall with diffuse s and p). The empty orbitals are cut to the natural ones with fillings over about 10⁻⁴, and MP2 adds the rest. The valence is correlated, with the outer core of groups 1 to 12 and the filled d shell of groups 13 and 14. It isn't extrapolated to a complete basis.", "shared_terms": "Every method's value includes the same spin–orbit shift, from two-component X2C with Boettger's screening, in a split-valence basis, with 30% exact and 70% non-collinear Slater exchange, whose spin part is scaled where a transition metal's spin would otherwise change. In tests that scaling itself lowered a state by up to 0.14 eV (2% of an ionisation energy), and which states had it isn't recorded. The shift can also miss much of a degenerate level's lowering, which matters most in small radicals of heavy metals. Adiabatic values and thresholds are for 0 K, with the same unscaled zero-point energies. Vertical ones have none. An affinity is positive where the anion lies below the neutral.", "neutrals_whose_search_was_refined_in_PBE0-D3(BJ)_in_dft": ["RuBr3"]}, "checks_against_measurements": ["On 24 measured vertical ionisation energies of transition metals' compounds (d⁰ and d¹⁰ halides and oxides, metallocenes and two carbonyls), ωB97M-V is off by a mean of 0.22 eV (2.3%), which passes the limit of 5% that was set beforehand, as do its trends. It had no case like this one, so this counts as unchecked.", "On 23 measured adiabatic ionisation energies of transition metals' compounds (small oxides, carbonyls, Cp compounds and three monofluorides), ωB97M-V is off by a mean of 0.22 eV (2.9%), which passes the limit of 5% that was set beforehand, as do its trends. It had no case like this one, so this counts as unchecked.", "On 36 measured adiabatic electron affinities of transition metals' compounds (mostly oxides and carbonyls, with only two halides), ωB97M-V is off by a mean of 0.20 eV (9.8%), which passes the limit of 12% that was set beforehand, as do its trends. It had no case like this one, so this counts as unchecked.", "On 14 measured vertical detachment energies (two thirds of them of metal halides' closed-shell anions), ωB97M-V is off by a mean of 0.13 eV (2.7%), but that is too few to judge. It gave no value for 1 more. Its mean signed error is -2.0%, and its largest is 0.22 eV. Its differences between related molecules are 17% off, and 5 of the 5 that are clearly not zero have the right sign. The other methods' mean errors are PBE0-D3(BJ) 11.1% on 14, r²SCAN-D4 15.0% on 14, B2GP-PLYP-D3(BJ) 5.4% on 14, CCSD(T) 1.2% on 14.", "On 16 measured thresholds of dissociative ionisation (of halomethanes, three hydrides and three carbonyls), ωB97M-V is off by a mean of 0.25 eV (2.1%), which passes the limit of 3% that was set beforehand, as do its trends. It had no case like this one, so this counts as unchecked.", "Vertical affinities and the other thresholds have no check of their own."], "check_of_the_search": "120 of these molecules, of up to 25 atoms, were drawn at random and calculated again from other starts, with twice the search. Of 63 main-group ones, 59 kept their ionisation energies and adiabatic affinity within 0.05 eV (about 0.5% of an ionisation energy), and in 1 a value changed by over 0.2 eV or only one search found the ion. Of 57 with a transition metal, 54 kept their ionisation energies and adiabatic affinity within 0.05 eV (about 0.5% of an ionisation energy), and in none a value changed by over 0.2 eV or only one search found the ion.", "check_in_a_second_code": "Psi4 1.11 repeated ωB97M-V's single points for 56 small molecules drawn at random, from its own first guess and with no search for the electronic state. Of 99 adiabatic ionisation energies and affinities, 88 agree within 0.02 eV (about 0.2% of an ionisation energy, or 1% of an affinity), and 9 differ by over 0.1 eV. In 8 of those Psi4's total energies are the higher, as they would be if it stopped in a higher state. The median difference is 0.3 meV. ", "doubts": ["Some of these results are doubtful; see the notes after them."], "ionisation": {"vertical_ionisation_energy": {"eV": {"ωB97M-V": 9.72, "PBE0-D3(BJ)": 9.34, "r²SCAN-D4": 8.99, "B2GP-PLYP-D3(BJ)": 9.17, "CCSD(T)": 9.39}, "agreement": "They agree on its sign, and span 0.73 eV (8% of ωB97M-V's).", "of_which_eV": {"spin–orbit": -0.02}}, "adiabatic_ionisation_energy": {"eV": {"ωB97M-V": 9.54, "PBE0-D3(BJ)": 9.17, "r²SCAN-D4": 8.85, "B2GP-PLYP-D3(BJ)": 9.01, "CCSD(T)": 9.26}, "agreement": "They agree on its sign, and span 0.69 eV (7% of ωB97M-V's).", "of_which_eV": {"zero-point": 0.01, "spin–orbit": -0.01}}, "the_ion's_relaxation_from_the_neutral's_structure_in_ωB97M-V_eV": -0.21, "the_orbital_that_is_emptied_in_ωB97M-V": {"percent_on": {"Br 4p": 48, "Ru 4d": 47, "O 2p": 4}, "rms_radius_Å": 1.9, "without_that_electron_it_is_a": "triplet"}}, "attachment": {"vertical_electron_affinity": {"eV": {"ωB97M-V": 3.7, "PBE0-D3(BJ)": 3.36, "r²SCAN-D4": 3.06, "B2GP-PLYP-D3(BJ)": 3.25, "CCSD(T)": 3.49}, "agreement": "They agree on its sign, and span 0.64 eV (17% of ωB97M-V's).", "of_which_eV": {"spin–orbit": -0.01}}, "adiabatic_electron_affinity": {"eV": {"ωB97M-V": 4.07, "PBE0-D3(BJ)": 3.71, "r²SCAN-D4": 3.42, "B2GP-PLYP-D3(BJ)": 3.63, "CCSD(T)": 3.88}, "agreement": "They agree on its sign, and span 0.65 eV (16% of ωB97M-V's).", "of_which_eV": {"zero-point": 0.01, "spin–orbit": -0.01}}, "anion's_vertical_detachment_energy": {"eV": {"ωB97M-V": 4.25, "PBE0-D3(BJ)": 3.86, "r²SCAN-D4": 3.5, "B2GP-PLYP-D3(BJ)": 3.79, "CCSD(T)": 3.98}, "agreement": "They agree on its sign, and span 0.75 eV (18% of ωB97M-V's).", "of_which_eV": {"spin–orbit": -0.04}}, "the_ion's_relaxation_from_the_neutral's_structure_in_ωB97M-V_eV": -0.36, "the_extra_electron's_orbital_in_the_relaxed_anion_in_ωB97M-V": {"percent_on": {"Ru 4d": 60, "Br 4p": 31, "O 2p": 8}, "rms_radius_Å": 1.8, "without_that_electron_it_is_a": "doublet"}}, "breaking": {"a_threshold_is": "The least energy that an electron has to bring, for two parts at rest in their lowest forms. An ion can appear later than that, since no barrier or rate of breaking is calculated, and attachment happens only at the molecule's resonances, which aren't calculated either. A negative threshold means that the step gives out energy. To break a bond into neutrals or an ion pair, an electron usually has to excite the molecule first, which can take several eV more than the energy given. Only the breaks that are listed were calculated, and another, such as one within a ligand or the loss of H2 or HX, may need less.", "breaks": [{"parts": [{"species": "RuBr3", "name": "ruthenium tribromide", "spins": {"RuBr3": "quartet", "RuBr3⁺": "triplet", "RuBr3⁻": "quintet"}, "in_ωB97M-V_eV": {"adiabatic ionisation energy": 9.3, "adiabatic electron affinity": 3.95}}, {"species": "O", "name": "oxygen atom", "spins": {"O": "triplet", "O⁺": "quartet", "O⁻": "doublet"}, "in_ωB97M-V_eV": {"adiabatic ionisation energy": 13.79, "adiabatic electron affinity": 1.47}}], "thresholds": [{"bond dissociation energy at 0 K": "RuOBr3 → RuBr3 + O", "eV": {"ωB97M-V": 3.98, "PBE0-D3(BJ)": 4.09, "r²SCAN-D4": 4.58, "B2GP-PLYP-D3(BJ)": 4.75, "CCSD(T)": 4.35}, "agreement": "They agree on its sign, and span 0.77 eV (19% of ωB97M-V's).", "of_which_eV": {"zero-point": -0.09, "spin–orbit": -0.02}}, {"dissociative ionisation": "e⁻ + RuOBr3 → RuBr3⁺ + O + 2 e⁻", "eV": {"ωB97M-V": 13.28, "PBE0-D3(BJ)": 13.15, "r²SCAN-D4": 13.44, "B2GP-PLYP-D3(BJ)": 13.58, "CCSD(T)": 13.45}, "agreement": "They agree on its sign, and span 0.43 eV (3% of ωB97M-V's).", "of_which_eV": {"zero-point": -0.08, "spin–orbit": -0.04}, "dissociation_energy_of_RuOBr3⁺_into_these_in_ωB97M-V_eV": 3.74}, {"dissociative ionisation": "e⁻ + RuOBr3 → RuBr3 + O⁺ + 2 e⁻", "eV": {"ωB97M-V": 17.77, "PBE0-D3(BJ)": 17.92, "r²SCAN-D4": 18.27, "B2GP-PLYP-D3(BJ)": 18.39, "CCSD(T)": 17.85}, "agreement": "They agree on its sign, and span 0.62 eV (3% of ωB97M-V's).", "of_which_eV": {"zero-point": -0.09, "spin–orbit": -0.02}, "dissociation_energy_of_RuOBr3⁺_into_these_in_ωB97M-V_eV": 8.23}, {"dissociative attachment": "e⁻ + RuOBr3 → RuBr3⁻ + O", "eV": {"ωB97M-V": 0.03, "PBE0-D3(BJ)": 0.43, "r²SCAN-D4": 1.14, "B2GP-PLYP-D3(BJ)": 1.09, "CCSD(T)": 0.49}, "agreement": "They leave its sign open, as one is within 0.05 eV of zero, and span 1.11 eV.", "of_which_eV": {"zero-point": -0.11, "spin–orbit": 0.01}, "dissociation_energy_of_RuOBr3⁻_into_these_in_ωB97M-V_eV": 4.1}, {"dissociative attachment": "e⁻ + RuOBr3 → RuBr3 + O⁻", "eV": {"ωB97M-V": 2.51, "PBE0-D3(BJ)": 2.72, "r²SCAN-D4": 3.09, "B2GP-PLYP-D3(BJ)": 3.37, "CCSD(T)": 2.96}, "agreement": "They agree on its sign, and span 0.86 eV (34% of ωB97M-V's).", "of_which_eV": {"zero-point": -0.09, "spin–orbit": -0.02}, "dissociation_energy_of_RuOBr3⁻_into_these_in_ωB97M-V_eV": 6.58}, {"ion pair": "e⁻ + RuOBr3 → RuBr3⁺ + O⁻ + e⁻", "eV": {"ωB97M-V": 11.81, "PBE0-D3(BJ)": 11.78, "r²SCAN-D4": 11.95, "B2GP-PLYP-D3(BJ)": 12.2, "CCSD(T)": 12.06}, "agreement": "They agree on its sign, and span 0.42 eV (4% of ωB97M-V's).", "of_which_eV": {"zero-point": -0.08, "spin–orbit": -0.04}}]}, {"parts": [{"species": "RuOBr2", "name": "dibromooxoruthenium", "spins": {"RuOBr2": "singlet", "RuOBr2⁺": "doublet", "RuOBr2⁻": "doublet"}, "in_ωB97M-V_eV": {"adiabatic ionisation energy": 9.62, "adiabatic electron affinity": 3.18}}, {"species": "Br", "name": "bromine atom", "spins": {"Br": "doublet", "Br⁺": "triplet", "Br⁻": "singlet"}, "in_ωB97M-V_eV": {"adiabatic ionisation energy": 11.71, "adiabatic electron affinity": 3.23}}], "thresholds": [{"bond dissociation energy at 0 K": "RuOBr3 → RuOBr2 + Br", "eV": {"ωB97M-V": 1.66, "PBE0-D3(BJ)": 2.01, "r²SCAN-D4": 2.31, "B2GP-PLYP-D3(BJ)": 2.01, "CCSD(T)": 1.85}, "agreement": "They agree on its sign, and span 0.65 eV (39% of ωB97M-V's).", "of_which_eV": {"zero-point": -0.03, "spin–orbit": -0.16}}, {"dissociative ionisation": "e⁻ + RuOBr3 → RuOBr2⁺ + Br + 2 e⁻", "eV": {"ωB97M-V": 11.28, "PBE0-D3(BJ)": 11.36, "r²SCAN-D4": 11.37, "B2GP-PLYP-D3(BJ)": 11.42, "CCSD(T)": 11.2}, "agreement": "They agree on its sign, and span 0.22 eV (2% of ωB97M-V's).", "of_which_eV": {"zero-point": -0.02, "spin–orbit": -0.16}, "dissociation_energy_of_RuOBr3⁺_into_these_in_ωB97M-V_eV": 1.74}, {"dissociative ionisation": "e⁻ + RuOBr3 → RuOBr2 + Br⁺ + 2 e⁻", "eV": {"ωB97M-V": 13.37, "PBE0-D3(BJ)": 13.76, "r²SCAN-D4": 14.12, "B2GP-PLYP-D3(BJ)": 13.68, "CCSD(T)": 13.52}, "agreement": "They agree on its sign, and span 0.75 eV (6% of ωB97M-V's).", "of_which_eV": {"zero-point": -0.03, "spin–orbit": -0.21}, "dissociation_energy_of_RuOBr3⁺_into_these_in_ωB97M-V_eV": 3.83}, {"dissociative attachment": "e⁻ + RuOBr3 → RuOBr2⁻ + Br", "eV": {"ωB97M-V": -1.52, "PBE0-D3(BJ)": -0.98, "r²SCAN-D4": -0.51, "B2GP-PLYP-D3(BJ)": -0.77, "CCSD(T)": -1.19}, "agreement": "They agree on its sign, and span 1.01 eV (66% of ωB97M-V's).", "of_which_eV": {"zero-point": -0.04, "spin–orbit": -0.14}, "dissociation_energy_of_RuOBr3⁻_into_these_in_ωB97M-V_eV": 2.55}, {"dissociative attachment": "e⁻ + RuOBr3 → RuOBr2 + Br⁻", "eV": {"ωB97M-V": -1.57, "PBE0-D3(BJ)": -1.25, "r²SCAN-D4": -1.02, "B2GP-PLYP-D3(BJ)": -1.22, "CCSD(T)": -1.41}, "agreement": "They agree on its sign, and span 0.55 eV (35% of ωB97M-V's).", "of_which_eV": {"zero-point": -0.03, "spin–orbit": -0.01}, "dissociation_energy_of_RuOBr3⁻_into_these_in_ωB97M-V_eV": 2.5}, {"ion pair": "e⁻ + RuOBr3 → RuOBr2⁺ + Br⁻ + e⁻", "eV": {"ωB97M-V": 8.05, "PBE0-D3(BJ)": 8.1, "r²SCAN-D4": 8.05, "B2GP-PLYP-D3(BJ)": 8.18, "CCSD(T)": 7.94}, "agreement": "They agree on its sign, and span 0.24 eV (3% of ωB97M-V's).", "of_which_eV": {"zero-point": -0.02, "spin–orbit": -0.01}}]}], "notes": ["In ωB97M-V the lowest dissociative ionisation here is e⁻ + RuOBr3 → RuOBr2⁺ + Br + 2 e⁻, at 11.28 eV. It's the lowest in the other methods too.", "In ωB97M-V the lowest dissociative attachment here is e⁻ + RuOBr3 → RuOBr2 + Br⁻, at -1.57 eV. It's the lowest in the other methods too."]}, "structures": [{"species": "RuOBr3", "spin": "doublet", "⟨S²⟩_in_ωB97M-V": 0.76, "spins_relaxed": ["doublet", "quartet"], "starts_relaxed": {"by the learned potential": 22, "by DFT": 10}, "in_ωB97X-D3(BJ)": {"parts": [{"part": "Ru", "count": 1, "Hirshfeld_charge_e": 0.57, "Hirshfeld_spin": 0.61}, {"part": "O", "count": 1, "distances_Å": {"Ru–O": 1.619}, "Hirshfeld_charge_e": -0.21, "Hirshfeld_spin": 0.2}, {"part": "Br", "count": 2, "distances_Å": {"Ru–Br": 2.326}, "Hirshfeld_charge_e": -0.12, "Hirshfeld_spin": 0.08}, {"part": "Br", "count": 1, "distances_Å": {"Ru–Br": 2.344}, "Hirshfeld_charge_e": -0.13, "Hirshfeld_spin": 0.02}], "angles_degrees": {"Br–Ru–Br": [96, 97, 112], "Br–Ru–O": [109, 119]}, "zero_point_energy_eV": 0.161, "harmonic_wavenumbers_cm⁻¹": "53 60 104 162 206 289 326 328 1065", "atoms_Å": "Ru 0.000 0.000 0.000; O 0.376 -1.389 -0.743; Br -2.245 0.558 0.248; Br 0.561 1.798 -1.396; Br 1.268 0.676 1.830"}}, {"species": "RuOBr3⁺", "spin": "triplet", "⟨S²⟩_in_ωB97M-V": 2.03, "spins_relaxed": ["singlet", "triplet"], "electronic_energies_of_other_low_spins_over_this_one_eV": {"singlet": {"ωB97M-V": 0.2, "PBE0-D3(BJ)": 0.19, "r²SCAN-D4": 0.2, "B2GP-PLYP-D3(BJ)": 0.05, "note": "This is a mixture of spins (⟨S²⟩ is 1.01 in ωB97M-V), so the pure singlet's gap may differ much. It's probably about twice as large."}}, "starts_relaxed": {"by the learned potential": 44, "by DFT": 18}, "in_ωB97X-D3(BJ)": {"parts": [{"part": "Ru", "count": 1, "Hirshfeld_charge_e": 0.69, "Hirshfeld_spin": 1.0}, {"part": "O", "count": 1, "distances_Å": {"Ru–O": 1.617}, "Hirshfeld_charge_e": -0.11, "Hirshfeld_spin": 0.31}, {"part": "Br", "count": 3, "distances_Å": {"Ru–Br": 2.273}, "Hirshfeld_charge_e": 0.14, "Hirshfeld_spin": 0.23}], "angles_degrees": {"Br–Ru–Br": [105], "Br–Ru–O": [114]}, "zero_point_energy_eV": 0.174, "harmonic_wavenumbers_cm⁻¹": "80 80 108 213 214 312 365 365 1064", "atoms_Å": "Ru 0.000 0.000 0.000; O 0.323 -1.470 -0.591; Br -2.200 0.336 0.463; Br 0.567 1.693 -1.406; Br 1.084 0.463 1.944"}}, {"species": "RuOBr3⁻", "spin": "singlet", "spins_relaxed": ["singlet", "triplet", "quintet"], "starts_relaxed": {"by the learned potential": 66, "by DFT": 28}, "in_ωB97X-D3(BJ)": {"parts": [{"part": "Ru", "count": 1, "Hirshfeld_charge_e": 0.39}, {"part": "O", "count": 1, "distances_Å": {"Ru–O": 1.628}, "Hirshfeld_charge_e": -0.33}, {"part": "Br", "count": 3, "distances_Å": {"Ru–Br": 2.413}, "Hirshfeld_charge_e": -0.35}], "angles_degrees": {"Br–Ru–Br": [100], "Br–Ru–O": [118]}, "zero_point_energy_eV": 0.154, "harmonic_wavenumbers_cm⁻¹": "58 58 91 194 195 252 311 311 1021", "atoms_Å": "Ru 0.000 0.000 0.000; O 0.339 -1.500 -0.537; Br -2.300 0.523 0.507; Br 0.543 1.864 -1.434; Br 1.052 0.730 2.045"}}], "notes_on_the_results": {"doubts": ["ωB97M-V is 0.46 eV from CCSD(T) for e⁻ + RuOBr3 → RuBr3⁻ + O (and over 0.35 eV for 2 more thresholds), so the main value is unsure.", "CCSD(T) is unsure, since its triples move it by 1.28 eV for e⁻ + RuOBr3 → RuBr3⁻ + O (and over 0.6 eV for 3 more thresholds).", "The methods disagree on the spin of RuBr3⁺: the quintet is lower in PBE0-D3(BJ), by up to 0.02 eV. The relaxed RuBr3⁺ is taken as the triplet in every method.", "The methods disagree on the spin of RuOBr2: the triplet is lower in r²SCAN-D4, by up to 0.03 eV. The relaxed RuOBr2 is taken as the singlet in every method.", "In the reference determinant of CCSD(T), RuOBr2 is a mixture of spins (⟨S²⟩ is 0.43, against 0.00 for a pure singlet), which makes CCSD(T) less sure.", "In the reference determinant of B2GP-PLYP-D3(BJ), RuOBr2⁺ is a mixture of spins (⟨S²⟩ is 0.93, against 0.75 for a pure doublet), which makes B2GP-PLYP-D3(BJ) less sure.", "In the reference determinant of B2GP-PLYP-D3(BJ), RuOBr3 at the anion's structure is a mixture of spins (⟨S²⟩ is 0.96, against 0.75 for a pure doublet), which makes B2GP-PLYP-D3(BJ) less sure."]}, "run_times": ["search over shapes, conformers and spins, with the learned potential OrbMol-v2, 2 runs (4 to 5 atoms): 15 to 19 s each on 4 vCPUs (AMD EPYC).", "ωB97X-D3(BJ) relaxations of a neutral species, with its vibrations, and its single points in four functionals and with spin–orbit coupling, and its ions at that structure, its Hartree–Fock orbitals and its dipole in small fields, in PySCF, 2 runs (4 to 5 atoms): 1,059 to 2,623 s each on 8 vCPUs (AMD EPYC).", "CCSD(T) in a quadruple-zeta basis, in PySCF, 18 runs (4 to 5 atoms): 519 to 3,343 s each on 16 vCPUs (AMD EPYC, Intel Xeon).", "search over the ions' shapes, conformers and spins, with the learned potential OrbMol-v2, 3 runs (4 to 5 atoms): 27 to 31 s each on 4 vCPUs (AMD EPYC, Intel Xeon).", "ωB97X-D3(BJ) relaxations of a cation, with its vibrations, and its single points in four functionals and with spin–orbit coupling, in PySCF, 2 runs (4 to 5 atoms): 2,056 to 3,635 s each on 8 vCPUs (AMD EPYC, Intel Xeon).", "ωB97X-D3(BJ) relaxations of an anion, with its vibrations, and its single points in four functionals and with spin–orbit coupling, in PySCF, 2 runs (4 to 5 atoms): 1,768 to 3,728 s each on 8 vCPUs (AMD EPYC).", "ωB97X-D3(BJ) relaxations of a neutral species, with its vibrations, and its single points in four functionals and with spin–orbit coupling, and its ions at that structure, its Hartree–Fock orbitals and its dipole in small fields, in PySCF, 3 runs (1 to 4 atoms): 18 to 2,626 s each on 4 vCPUs (AMD EPYC).", "CCSD(T) in a quadruple-zeta basis, in PySCF, 6 runs (1 atoms): 5 to 16 s each on 4 vCPUs (AMD EPYC).", "ωB97X-D3(BJ) relaxations of a cation, with its vibrations, and its single points in four functionals and with spin–orbit coupling, in PySCF, 3 runs (1 to 4 atoms): 7 to 1,702 s each on 4 vCPUs (AMD EPYC).", "ωB97X-D3(BJ) relaxations of an anion, with its vibrations, and its single points in four functionals and with spin–orbit coupling, in PySCF, 3 runs (1 to 4 atoms): 10 to 1,973 s each on 4 vCPUs (AMD EPYC, Intel Xeon)."]}